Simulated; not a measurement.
{"formula": "CsTmZnTe3", "space_group": "Cmcm", "property": "the gap in a hybrid made for molecules, with unscreened exchange at long range", "method": {"name": "a long-range corrected hybrid, starting from the crystal as relaxed in r²SCAN+rVV10", "program": "dft", "settings": {"hybrid": "CAM-B3LYP"}, "run_in": "CAM-B3LYP", "as_run": ["The DFT code calculated the crystal as relaxed in r²SCAN+rVV10, with no atom moved, in CAM-B3LYP, which has 19% exact exchange at short range and 65% at long range, with parameters fitted to molecules."], "in_general": "CAM-B3LYP (Yanai et al., 2004) and LC-ωPBE (Vydrov and Scuseria, 2006) lack a crystal's screening. Spin–orbit coupling and zero-point motion are left out. Allowing for those, in our tests CAM-B3LYP's gaps were 1 to 3 eV too wide in semiconductors and main-group oxides, and LC-ωPBE's 4 to 5, reaching 5 and 7 with partly filled d shells. CAM-B3LYP was within about 1 eV in alkali halides and alkaline-earth fluorides. The DFT code gives the levels and the moments. Our own scripts find the band edges, taking levels between the k-mesh's points from a like hybrid of shorter range.", "caveats": ["The 4f electrons of Tm are held in the core, so these bands lack their levels, some of which may really lie inside a gap.", "Spin–orbit coupling, which is left out, may narrow this gap. In our tests on 257 tellurides, pooled over methods from PBE and r²SCAN to hybrids and G₀W₀, it took 0.2 eV off the gap in the median, and up to 0.6.", "Our PAW files hold the 4f electrons of Tm in the core, as those of a trivalent ion, so its 4f moments and levels are left out unless a method treats that shell by name."]}, "notes": ["The DFT code calculated the crystal as relaxed in r²SCAN+rVV10, with no atom moved, in CAM-B3LYP, which has 19% exact exchange at short range and 65% at long range, with parameters fitted to molecules.", "The 4f electrons of Tm are held in the core, so these bands lack their levels, some of which may really lie inside a gap."], "values": {"band_gap_by_CAM-B3LYP_in_eV": 4.63}, "structure": {"cell": {"a": 4.346, "b": 16.742, "c": 11.509}, "sites": [["Cs", "4c", 0, 0.2549, 0.25], ["Tm", "4a", 0, 0, 0], ["Zn", "4c", 0, 0.5401, 0.25], ["Te", "4c", 0, 0.9419, 0.25], ["Te", "8f", 0, 0.3784, 0.5547]], "relaxed_in": "r²SCAN+rVV10", "starting_structure": "a measured one from the Crystallography Open Database"}, "notes_on_the_results": {"notes": ["Band gap (CAM-B3LYP): 4.63 eV, direct, at Γ. Spin–orbit coupling, which is left out, may narrow this gap. In our tests on 257 tellurides, pooled over methods from PBE and r²SCAN to hybrids and G₀W₀, it took 0.2 eV off the gap in the median, and up to 0.6. r²SCAN+rVV10's own gap is 1.72 eV, and direct."]}, "run_times": {"this_calculation": ["CAM-B3LYP single point (12 atoms, 24 k-points): 76 s on 16 vCPUs (AMD EPYC).", "The DFT code, double-range-separated hybrid single point with band energies (12 atoms, 24 k-points, bands at 3 k-points): 2.2 min on 16 vCPUs (Intel Xeon).", "Together these used 56 vCPU-minutes."]}}